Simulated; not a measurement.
{"formula": "LaCeGeSi", "space_group": "Amm2", "property": "Bader charges", "method": {"name": "r²SCAN, with Bader's analysis of the density", "program": "our DFT code", "known_error": "In our tests on over 100 crystals, our DFT code's and VASP's mean charges of an element differed by 0.01 e in the median, and by about 0.3 e at most, in perchlorates, where our DFT code's match a calculation with all the electrons."}, "notes": ["A Bader charge is not an oxidation state: in a salt it's usually smaller, and in an alloy it also counts how the atoms share the space.", "Our own script averages the atoms' charges, and gives any maximum of the density on a bond between two like atoms of a non-metal or metalloid to those atoms.", "Electrons between the atoms, as in an electride, count as an atom's unless the density has a maximum there.", "The remaining notes are on the crystal's structure and ground state.", "r²SCAN leaves the 4f electron of trivalent Ce at the Fermi level, which can make an insulator a metal. A partly filled 4f shell has several states in r²SCAN, and a calculation can end in one that is up to 0.1 eV per atom above the lowest.", "r²SCAN can give a metal moments that are too large, or that the real one lacks, and can choose the wrong order."], "caution": "The crystal's structure or ground state is in some doubt; see the notes after the results.", "structure": {"cell": {"a": 6.687, "b": 4.549, "c": 13.481}, "sites": [["La", "2a", 0, 0, 0], ["La", "2b", 0.5, 0, 0.1019], ["Ce", "2a", 0, 0, 0.2737], ["Ce", "2b", 0.5, 0, 0.8224], ["Ge", "4c", 0.3066, 0, 0.4506], ["Si", "4c", 0.1838, 0, 0.6494]], "relaxed_in": "r²SCAN", "starting_structure": "a calculated one from the Open Quantum Materials Database"}, "values": {"mean_charges_e": {"La": 1.27, "Ce": 1.23, "Ge": -1.25, "Si": -1.25}, "mean_basin_volumes_Å3": {"La": 24.0, "Ce": 24.6, "Ge": 27.3, "Si": 26.6}}, "ground_state": {"method": "r²SCAN", "program": "our DFT code", "energy_above_hull_meV_per_atom": 21, "magnetic_order": "ferromagnetic", "kind_of_order_is_decided_in_this_method": false}, "notes_on_the_results": {"notes": ["The remaining notes are on the crystal's structure and ground state.", "The magnetic order is undecided, since the lowest states are too close to rank with confidence."]}, "run_times": {"this_property": ["Our DFT code, r²SCAN single point with Bader charges (16 atoms, 240 k-points, spin-polarised): 9.5 min on 16 vCPUs (Intel Xeon)."]}}